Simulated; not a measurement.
{"formula": "LiP", "space_group": "P2_1/c", "property": "dielectric response", "method": {"name": "r²SCAN perturbation theory, at 0 K", "program": "dft", "known_error": "In our tests against measurements, in r²SCAN, electronic permittivities of main-group and closed-shell compounds were typically 4% too high (65 crystals), and static ones under 20 were 4% off (85, mostly measured at room temperature)."}, "notes": ["In our tests on crystals that have gaps under 1.5 eV and no Pb or Bi, the electronic permittivity was up to 40% off.", "The indices and the reflectance, at normal incidence, hold well below the gap and above the vibrations, and the polarisability is by Clausius and Mossotti's relation. A single permittivity is a mean over directions, and the single index and the reflectance follow from the mean electronic permittivity. The principal indices are listed lowest first, and the birefringence is their spread.", "Tensors have x along a and y in the plane of a and b, and a Born tensor is that of the atom at its site's listed position, with a row for each direction of the field. An element's sites are numbered in the structure's order.", "The listed frequencies are harmonic, at Γ and transverse, with each degenerate set given once. Stability away from Γ wasn't calculated.", "The remaining notes are on the crystal's structure and ground state.", "The gap in r²SCAN is typically 20 to 30% too narrow, by our tests."], "caution": "Some of these results are doubtful; see the notes after them.", "structure": {"cell": {"a": 5.602, "b": 4.948, "c": 10.236, "beta": 117.98}, "sites": [["Li", "4e", 0.2159, 0.1132, 0.329], ["Li", "4e", 0.2266, 0.6587, 0.5308], ["P", "4e", 0.3059, 0.157, 0.6127], ["P", "4e", 0.3167, 0.6057, 0.2923]], "relaxed_in": "r²SCAN", "starting_structure": "a measured one from the Crystallography Open Database"}, "values": {"static_permittivity": 16.3, "electronic_permittivity": 9.17, "ionic_permittivity": 7.15, "refractive_index": 3.03, "principal_refractive_indices": [2.916, 2.972, 3.192], "birefringence": 0.275, "reflectance_below_the_gap": 0.254, "electronic_polarisability_Å3_per_formula_unit": 5.47, "static_permittivity_tensor": [[16.8, 0, -0.7], [0, 14.4, 0], [-0.7, 0, 17.7]], "electronic_permittivity_tensor": [[8.54, 0, -0.11], [0, 10.2, 0], [-0.11, 0, 8.79]], "born_charges_e": [{"site": "Li1", "mean": 1.22, "tensor": [[1.42, 0, -0.07], [-0.08, 1.23, -0.18], [-0.19, 0.04, 1.01]]}, {"site": "Li2", "mean": 1.24, "tensor": [[0.99, -0.12, -0.02], [-0.27, 1.31, 0.06], [0.07, -0.04, 1.41]]}, {"site": "P1", "mean": -1.16, "tensor": [[-1.16, 0.54, 0.01], [0.39, -1.23, -0.04], [0.09, -0.21, -1.09]]}, {"site": "P2", "mean": -1.3, "tensor": [[-1.25, 0.22, 0.07], [0.12, -1.3, 0.14], [0.03, 0.36, -1.34]]}], "infrared_active_frequencies_cm-1": [109, 151, 184, 187, 201, 204, 222, 224, 245, 259, 283, 285, 303, 336, 344, 352, 375, 386, 412, 414, 427], "permittivity_that_each_adds": [0.01, 0.02, 0.2, 0.8, 1.95, 0.0, 0.0, 1.84, 0.08, 0.39, 0.01, 0.49, 0.11, 0.74, 0.01, 0.42, 0.01, 0.01, 0.0, 0.01, 0.03], "other_optical_frequencies_cm-1": [87, 99, 146, 148, 171, 171, 189, 204, 221, 230, 243, 246, 265, 274, 290, 308, 340, 357, 373, 378, 392, 412, 414, 428], "highest_polar_longitudinal_frequency_cm-1": 432}, "ground_state": {"method": "r²SCAN", "program": "dft", "energy_above_hull_meV_per_atom": 0, "magnetic_order": "none"}, "notes_on_the_results": {"notes": ["The k-mesh may be coarse for the vibrations. It wasn't refined further, since a small error in their forces would change the static permittivity by under 4%.", "The least direct gap is only 1.36 eV in r²SCAN, whose gaps are usually too narrow, so the electronic permittivity and the figures that grow with it may be too large. In our tests r²SCAN's ε∞ was 7% above measurement in GaAs, but 29% in Cu₂O, whose band edge has d states.", "Of the 7.15 that the ions add to the mean permittivity, 1.95 comes from the vibration at 201 cm⁻¹ (kinetic energy 78% Li and 22% P), 1.84 from that at 224 cm⁻¹ (68% Li and 32% P) and 0.80 from that at 187 cm⁻¹ (51% P and 49% Li). The lowest vibration that adds 0.1 or more is at 184 cm⁻¹ (58% P and 42% Li), and adds 0.20. The polar vibrations' mean frequency, weighted by what each adds and taken over inverse squares, is 226 cm⁻¹.", "The lowest optical vibration's kinetic energy is 81% P and 19% Li, and the highest one's 89% P and 11% Li.", "The structure's symmetry forbids piezoelectricity."]}, "run_times": {"this_property": ["r²SCAN DFPT Γ-point phonons, permittivity and Born charges with their ground state (16 atoms, 100 k-points, further k-points of its own for the field's response): 36 s on 16 vCPUs (AMD EPYC)."]}}